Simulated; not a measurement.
{"formula": "Mg6Rh5Pt", "space_group": "Immm", "property": "relaxed structure and formation energy", "method": {"name": "r²SCAN", "program": "dft", "known_error": "On alloys and other crystals with few anions or none in our tests, it missed measured formation enthalpies by 0.05 eV per atom and volumes by 1.5% on average. Its competing phases and elements may have used any of our builds. Put on one zero, their energies agreed within 0.13 meV per atom in nine of ten, but about one magnetic run in fifty ended in another state."}, "notes": ["A learned potential took the relaxation's first steps, and DFT finished it. No distortion of lower symmetry was looked for, except any that an order of spins or orbitals brings, so the crystal may be unstable against one.", "The values with spin–orbit coupling rest on a further run, with no atom moved. All the others leave it out.", "The hull is built from a list of measured and predicted phases of these elements, in the same method. Most of those were relaxed by a learned potential and then loosely by DFT, which in a few left the potential's cell as it was.", "In our tests the cohesive energies of 22 transition metals missed by 0.4 eV per atom on average, and a compound carries its elements' errors in proportion.", "The states at the Fermi level are averaged over about 0.1 eV.", "A label such as Mg1 counts that element's sites, in the structure's order.", "The formation energy is relative to hcp Mg, fcc Rh and fcc Pt.", "Our list of phases has no other structure of this formula, so none was compared."], "structure": {"cell": {"a": 4.377, "b": 6.191, "c": 13.131}, "sites": [["Mg", "4g", 0, 0.2458, 0], ["Mg", "8l", 0, 0.2521, 0.3323], ["Rh", "2b", 0, 0.5, 0.5], ["Rh", "4i", 0, 0, 0.1676], ["Rh", "4j", 0.5, 0, 0.3347], ["Pt", "2c", 0.5, 0.5, 0]], "relaxed_in": "r²SCAN", "before_relaxation": {"source": "a calculated one from the Alexandria database", "space_group": "Immm", "cell": {"a": 4.411, "b": 6.24, "c": 13.291}, "sites": [["Mg", "4g", 0, 0.246, 0], ["Mg", "8l", 0, 0.2519, 0.3321], ["Rh", "2b", 0, 0.5, 0.5], ["Rh", "4i", 0, 0, 0.1674], ["Rh", "4j", 0.5, 0, 0.335], ["Pt", "2c", 0.5, 0.5, 0]]}}, "values": {"formation_energy_eV_per_atom": -0.557, "energy_above_hull_meV_per_atom": 0, "cohesive_energy_eV_per_atom": 4.15, "band_gap_eV": 0.0, "states_at_fermi_level_per_eV_per_atom": 0.4, "unenhanced_sommerfeld_coefficient_mJ_per_K2_per_mol_of_atoms": 0.95, "density_g_per_cm3": 7.99, "volume_Å3_per_atom": 14.82, "magnetic_order": "none", "formation_energy_with_spin_orbit_eV_per_atom": -0.548, "band_gap_with_spin_orbit_eV": 0.0, "states_at_fermi_level_with_spin_orbit_per_eV_per_atom": 0.41, "dimensions_of_bonding": 3, "is_polar": false, "nearest_neighbours_Å": {"Mg–Rh": 2.67, "Mg–Pt": 2.7}, "neighbours": {"Mg1": "6 Rh (2 at 2.67 and 4 at 2.68 Å), 2 Pt at 2.70 Å and 6 Mg (1 at 3.04, 4 at 3.10 and 1 at 3.15 Å)", "Mg2": "7 Rh (3 at 2.67, 2 at 2.68 and 2 at 2.69 Å), 1 Pt at 2.70 Å and 6 Mg at 3.07 to 3.12 Å", "Rh1": "8 Mg (4 at 2.67 and 4 at 2.68 Å), 2 Pt at 3.10 Å and 4 Rh at 3.10 Å", "Rh2": "8 Mg (6 at 2.67 and 2 at 2.68 Å) and 6 Rh at 3.10 Å", "Rh3": "8 Mg (4 at 2.68 and 4 at 2.69 Å), 2 Pt at 3.08 Å and 4 Rh at 3.10 Å", "Pt": "8 Mg at 2.70 Å and 6 Rh (4 at 3.08 and 2 at 3.10 Å)"}, "lowest_mixture_of_other_formulas": [{"formula": "MgRh", "space_group": "Pm-3m", "share_of_atoms": 0.5, "formation_energy_eV_per_atom": -0.467, "structure_is_from": "the Materials Project"}, {"formula": "Mg3Rh2Pt", "space_group": "P-3m1", "share_of_atoms": 0.5, "formation_energy_eV_per_atom": -0.649, "structure_is_by_analogy": true}], "energy_above_that_mixture_meV_per_atom": 0}, "notes_on_the_results": {"notes": ["The relaxed crystal is itself among the listed phases, one from Alexandria.", "No lower state came from starting with parallel spins."]}, "run_times": {"relaxation_and_ground_state": ["The learned potential PET-MAD, first guess at the structure, which DFT may not use (12 atoms): 16 s on 4 vCPUs (AMD EPYC).", "r²SCAN single point, 5 runs (12 atoms): from 21 s (200 k-points, light settings) to 51 s (480 k-points) on 4 vCPUs (Intel Xeon), summing to 2.9 min.", "r²SCAN relaxation, 2 runs (12 atoms, 4 steps): 13 s (192 k-points) and 25 s (480 k-points) on 16 vCPUs (Intel Xeon).", "r²SCAN single point with band energies (12 atoms, 243 k-points, bands at 220 k-points): 18 s on 16 vCPUs (Intel Xeon).", "r²SCAN single point with density of states (12 atoms, 135 k-points, 1,080-point k-mesh for the density of states): 17 s on 16 vCPUs (Intel Xeon).", "r²SCAN+SOC single point with density of states (12 atoms, 135 k-points, 1,080-point k-mesh for the density of states): 47 s on 16 vCPUs (Intel Xeon).", "Together these used 45 vCPU-minutes."]}}